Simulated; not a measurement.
{"formula": "EuBiW2O9", "space_group": "Pnma", "property": "the gap and the moments in a hybrid functional", "method": {"name": "a hybrid functional, starting from the crystal as relaxed in r²SCAN", "program": "dft", "settings": {"hybrid": "B3LYP"}, "run_in": "B3LYP", "as_run": ["The DFT code calculated the crystal as relaxed in r²SCAN, with no atom moved and in its magnetic order, in B3LYP, which has 20% exact exchange at every range, with parameters fitted to molecules."], "in_general": "Bands and any moments are made self-consistent in the hybrid from the ground state's magnetic order, with atoms held and without spin–orbit coupling. The less a crystal screens, the more exact exchange it needs. In our tests against 125 nonmagnetic solids' measured gaps, HSE06 was mostly nearer where PBE0 gave under 5 eV, which averaged 0.5 too wide. PBE0 was nearer above. Beyond 6.5 eV both fell short. The DFT code gives the levels and the moments, and our own scripts find the band edges among them.", "caveats": ["Spin–orbit coupling, which is left out, may narrow this gap. In our tests on 266 insulators with bismuth, pooled over methods from PBE and r²SCAN to hybrids and G₀W₀, it took 0.45 eV off the gap in the median, and up to 1.7."]}, "notes": ["The DFT code calculated the crystal as relaxed in r²SCAN, with no atom moved and in its magnetic order, in B3LYP, which has 20% exact exchange at every range, with parameters fitted to molecules."], "structure": {"cell": {"a": 32.385, "b": 5.664, "c": 3.994}, "sites": [["Eu", "4c", 0.1671, 0.25, 0.2326], ["Bi", "4c", 0.0274, 0.25, 0.8008], ["W", "4c", 0.2942, 0.25, 0.2965], ["W", "4c", 0.4217, 0.25, 0.7946], ["O", "4c", 0.2404, 0.25, 0.2243], ["O", "4c", 0.298, 0.25, 0.7424], ["O", "4c", 0.4275, 0.25, 0.2406], ["O", "8d", 0.0284, 0.5225, 0.234], ["O", "8d", 0.1117, 0.5036, 0.2334], ["O", "8d", 0.1784, 0.0243, 0.729]], "relaxed_in": "r²SCAN", "starting_structure": "a measured one from the Crystallography Open Database"}, "values": {"band_gap_by_B3LYP_in_eV": 2.89}, "notes_on_the_results": {"notes": ["Band gap (B3LYP): 2.89 eV, direct, at a point near k = (0.17, 0.3, 0). Both edges belong to the majority spin. The conduction bands are as low at a point near k = (0, 0.33, 0.2), to within 0.01 eV. Spin–orbit coupling, which is left out, may narrow this gap. In our tests on 266 insulators with bismuth, pooled over methods from PBE and r²SCAN to hybrids and G₀W₀, it took 0.45 eV off the gap in the median, and up to 1.7. r²SCAN's own gap is 0.35 eV, from a point near k = (0.17, 0.37, 0.5) to a point near k = (0, 0.28, 0.06), and its least direct gap within one spin is 0.41 eV. Here k is in the reciprocal axes of the conventional cell.", "Moments in B3LYP: Eu 5.88 (5.93 before) μB, with a net moment of 6.00 μB per formula unit."]}, "run_times": {"this_calculation": ["B3LYP single point (52 atoms, 15 k-points, spin-polarised): 2.0 min on 32 vCPUs (AMD EPYC).", "B3LYP single point with band energies (52 atoms, 15 k-points, bands at 3 k-points, spin-polarised): 3.0 min on 32 vCPUs (AMD EPYC).", "Together these used 2.7 vCPU-hours."]}}